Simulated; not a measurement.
{"material": "amorphous In₈₃Si₉Al₈ oxide", "family": "amorphous oxide semiconductors", "design": {"base": "In", "second": "Si", "second_percent": 9, "third": "Al", "third_percent": 8, "fourth": null, "fourth_percent": 0}, "nominal_atomic_percent": {"Al": 3.14, "In": 32.61, "O": 60.71, "Si": 3.54}, "method": "One cell of this glass, which learned potentials quenched from the melt and DFT then relaxed. One cell's values scatter about the glass's. Springs kept the hot anions from pairing. So fast a quench leaves more disorder than a real glass has, and the composition may really crystallise or unmix. VASP then calculated the cells in r²SCAN+rVV10 at one k-point, without spin. A cell counts as relaxed if no force is over 0.15 eV/Å. A learned potential proposes how the ions follow a strain or a field, and directions in which it slides are pinned. That can leave one cell's modulus a fifth too high. The moduli are Voigt's averages, an upper bound. Neighbours are counted within 1.32 times the cation's usual distance to its three nearest anions, and their means are over the cations. The mean bond length averages each kind of bond's median. The formation energy is from the elements' crystals and molecules, whose runs had their own cutoff and k-meshes, with no correction. The electrons' responses are plain r²SCAN's. ε∞ is from our DFT code, by perturbation theory on a 3×3×3 mesh, with the cells as VASP had relaxed them. The ions' part of κ is VASP's, with Born charges from a finite field at one k-point. The spectrum is VASP's, of independent electrons on a 3×3×3 mesh, with the empty bands raised by HSE06's shift. Tauc's line is fitted where α is 30,000 to 200,000 per cm, and no gap is given where it ends well below the cells' lowest transitions. The index is at 633 nm, from our DFT code's ε∞, with that spectrum's dispersion.", "check_against_measurements": {"summary": "Against measurements on dense films and bulk glasses of oxides and oxynitrides, this method's mean error, and its root-mean-square error in a change, were: density 1% low and 5% (45 cases); Young's modulus 18% low and 21% (29 cases); index 1% high and 3% (34 cases); dielectric constant κ 3% low and 37% (76 cases); Tauc gap 13% low and 23% (31 cases, and 1 with no value). Over amorphous materials of all sorts, they were 1% high and 2% for 50 bond lengths, and 1% high and 13% for 53 coordination numbers. No formation energy or thermal conductivity was compared. Those cases had ε∞ from VASP's finite field at one k-point, so the index and κ with our DFT code's ε∞ haven't been compared with measurements.", "properties": {"density": {"bar": "met", "least_change_taken_as_resolved": "12%"}, "Young's modulus": {"bar": "missed, with an error in a change of 21% (23% among films), against a bar of 11% and 64% for predicting no change", "least_change_taken_as_resolved": "26%"}, "refractive index": {"bar": "missed, with an error in a change of 4.1% among films, against a bar of 3.5% and 19% for predicting no change", "least_change_taken_as_resolved": "7%"}, "dielectric constant κ": {"bar": "missed, with an error in a change of 37% (45% among films), against a bar of 15% and 90% for predicting no change", "least_change_taken_as_resolved": "57%"}, "mean bond length": {"bar": "missed, with an error in a change of 2.7% among films, against a bar of 2% and 22% for predicting no change", "least_change_taken_as_resolved": "4%"}, "mean coordination number": {"bar": "missed, with an error in a change of 13% (15% among films), against a bar of 10% and 69% for predicting no change", "least_change_taken_as_resolved": "17%"}}}, "atoms_in_the_cell": {"Al": 3, "In": 33, "O": 60, "Si": 3}, "density_g_per_cm3": 6.342, "youngs_modulus_gpa": 111.54, "mean_coordination": 5.359, "mean_bond_length_angstrom": 2.105, "formation_energy_ev_per_atom": -1.996, "static_dielectric_constant": 15.467, "refractive_index": 2.105, "bulk_modulus_gpa": 117.177, "shear_modulus_gpa": 41.578, "electronic_dielectric_constant": 4.198, "hse06_gap_between_levels_at_gamma_ev": 2.349, "failures": [], "structure_from_the_learned_potential": {"cubic_cell_side_angstrom": 10.896, "positions_angstrom": {"Al": [[9.735, 2.641, 6.764], [6.441, 3.239, 6.301], [7.436, 2.33, 8.832]], "In": [[7.203, 6.049, 2.818], [8.02, 1.237, 0.969], [3.024, 5.713, 9.975], [0.95, 8.838, 9.471], [8.707, 5.475, 5.735], [2.445, 2.038, 4.185], [9.363, 3.507, 2.614], [1.012, 4.45, 7.803], [0.919, 3.739, 0.945], [9.086, 8.354, 4.252], [0.103, 7.016, 2.04], [5.235, 0.319, 6.027], [0.882, 4.996, 4.592], [0.738, 7.947, 6.307], [4.162, 2.621, 8.679], [9.24, 10.664, 7.142], [3.865, 8.614, 8.101], [5.602, 2.714, 2.905], [3.664, 5.363, 6.143], [6.128, 6.182, 8.101], [8.981, 8.697, 0.602], [5.389, 7.808, 4.84], [10.642, 1.497, 9.761], [1.827, 0.577, 7.508], [8.068, 0.736, 4.367], [6.55, 10.023, 9.309], [3.333, 1.145, 0.507], [6.07, 4.142, 0.257], [6.06, 9.784, 2.495], [9.156, 4.977, 10.457], [5.92, 7.367, 0.272], [0.055, 0.348, 2.029], [3.599, 5.984, 2.406]], "O": [[1.56, 0.233, 3.508], [8.686, 7.066, 9.939], [10.537, 7.626, 8.141], [1.665, 6.035, 6.469], [9.684, 2.773, 0.206], [6.58, 0.886, 2.527], [5.145, 9.795, 4.464], [1.632, 6.212, 3.055], [4.721, 2.614, 10.682], [0.615, 3.334, 3.136], [4.183, 6.254, 4.348], [7.376, 7.041, 4.778], [4.74, 7.236, 6.812], [8.179, 4.55, 3.912], [8.112, 6.612, 7.483], [0.526, 2.34, 7.77], [10.492, 4.212, 6.208], [3.68, 1.99, 2.509], [7.092, 1.024, 9.987], [2.8, 1.234, 9.252], [5.141, 5.595, 9.886], [2.737, 8.928, 2.528], [2.467, 7.376, 9.051], [5.999, 2.232, 4.931], [5.322, 4.735, 2.28], [3.744, 7.517, 0.682], [3.12, 4.383, 8.216], [8.987, 1.756, 8.238], [0.036, 10.675, 8.637], [8.119, 3.555, 6.582], [5.784, 7.652, 2.463], [4.967, 10.386, 7.964], [9.629, 10.765, 0.463], [7.383, 3.155, 1.618], [2.708, 4.765, 0.829], [2.567, 3.844, 5.144], [1.994, 9.391, 7.587], [1.215, 1.614, 0.663], [7.319, 0.025, 6.192], [0.167, 9.126, 2.984], [5.99, 2.261, 7.741], [8.949, 7.42, 2.314], [5.706, 8.064, 9.204], [9.997, 9.215, 5.886], [9.732, 1.293, 5.646], [8.365, 9.195, 8.481], [9.324, 1.435, 2.779], [10.204, 5.092, 1.423], [2.046, 8.835, 5.0], [8.058, 9.831, 3.311], [5.626, 4.737, 6.63], [3.237, 1.158, 6.04], [10.309, 6.634, 4.87], [0.362, 4.687, 9.763], [4.475, 10.181, 1.01], [7.509, 3.964, 9.502], [2.223, 9.804, 0.013], [0.031, 8.052, 0.266], [7.299, 5.825, 0.736], [7.0, 9.268, 0.426]], "Si": [[1.661, 9.471, 3.621], [3.256, 9.071, 1.006], [8.95, 7.653, 8.453]]}}, "structure_relaxed_by_dft": {"cubic_cell_side_angstrom": 10.876, "positions_angstrom": {"Al": [[9.73, 2.635, 6.749], [6.437, 3.237, 6.278], [7.432, 2.336, 8.802]], "In": [[7.179, 6.03, 2.821], [8.006, 1.229, 0.964], [3.007, 5.705, 9.96], [0.937, 8.817, 9.458], [8.693, 5.465, 5.72], [2.422, 2.037, 4.172], [9.338, 3.499, 2.611], [1.009, 4.456, 7.796], [0.936, 3.74, 0.96], [9.067, 8.345, 4.247], [0.093, 6.997, 2.067], [5.224, 0.327, 6.019], [0.892, 4.982, 4.587], [0.748, 7.932, 6.3], [4.153, 2.602, 8.639], [9.225, 10.645, 7.13], [3.856, 8.612, 8.09], [5.577, 2.703, 2.89], [3.661, 5.353, 6.144], [6.124, 6.165, 8.099], [8.969, 8.685, 0.603], [5.376, 7.798, 4.85], [10.633, 1.499, 9.748], [1.813, 0.577, 7.49], [8.044, 0.744, 4.357], [6.527, 10.017, 9.3], [3.319, 1.144, 0.494], [6.052, 4.129, 0.249], [6.046, 9.762, 2.485], [9.135, 4.972, 10.455], [5.917, 7.353, 0.268], [0.054, 0.343, 2.031], [3.608, 5.994, 2.406]], "O": [[1.549, 0.227, 3.526], [8.648, 7.057, 9.927], [10.514, 7.602, 8.132], [1.664, 6.024, 6.46], [9.65, 2.774, 0.199], [6.558, 0.884, 2.519], [5.134, 9.784, 4.457], [1.642, 6.183, 3.045], [4.712, 2.6, 10.642], [0.62, 3.308, 3.147], [4.194, 6.229, 4.349], [7.363, 7.031, 4.778], [4.727, 7.222, 6.814], [8.144, 4.521, 3.917], [8.098, 6.596, 7.465], [0.528, 2.348, 7.746], [10.473, 4.209, 6.194], [3.66, 1.964, 2.495], [7.088, 1.034, 9.959], [2.769, 1.245, 9.237], [5.122, 5.589, 9.873], [2.75, 8.921, 2.515], [2.458, 7.369, 9.034], [5.995, 2.223, 4.914], [5.309, 4.722, 2.276], [3.726, 7.5, 0.664], [3.119, 4.372, 8.199], [8.982, 1.754, 8.219], [0.026, 10.65, 8.63], [8.113, 3.542, 6.575], [5.745, 7.627, 2.453], [4.939, 10.399, 7.964], [9.624, 10.741, 0.453], [7.366, 3.149, 1.611], [2.721, 4.753, 0.838], [2.584, 3.836, 5.13], [1.985, 9.376, 7.558], [1.206, 1.619, 0.67], [7.305, 0.007, 6.184], [0.176, 9.099, 2.979], [5.986, 2.248, 7.708], [8.914, 7.406, 2.31], [5.693, 8.062, 9.188], [9.995, 9.203, 5.874], [9.721, 1.286, 5.625], [8.339, 9.181, 8.465], [9.308, 1.43, 2.772], [10.192, 5.079, 1.436], [2.076, 8.773, 4.979], [8.045, 9.82, 3.299], [5.626, 4.731, 6.619], [3.227, 1.159, 6.024], [10.293, 6.619, 4.838], [0.367, 4.688, 9.757], [4.475, 10.158, 0.972], [7.491, 3.978, 9.459], [2.198, 9.797, 0.013], [0.036, 8.006, 0.272], [7.289, 5.803, 0.738], [6.991, 9.267, 0.436]], "Si": [[1.673, 9.444, 3.618], [3.249, 9.055, 0.985], [8.926, 7.64, 8.439]]}}, "run_times": ["r²SCAN response to a field in our DFT code, 4 runs (99 to 102 atoms): 26 to 33 s each on one H100."]}